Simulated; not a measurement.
{"material": "amorphous C₅₆H₃₃B₁₁ at 2.242 g/cm³", "family": "covalent amorphous films", "design": {"base": "C", "second": "H", "second_percent": 33, "third": "B", "third_percent": 11, "fourth": null, "fourth_percent": 0, "packing": 87}, "nominal_atomic_percent": {"B": 11.0, "C": 56.0, "H": 33.0}, "method": "One cell of this glass, which learned potentials quenched from the melt and DFT then relaxed. One cell's values scatter about the glass's. Springs hindered gas molecules from forming while it was hot, and where there is Si they also hinder any O from bonding to C or H. The density is an input. So fast a quench leaves far more dangling bonds than a real film has, and the composition may really crystallise or unmix. VASP then calculated the cells in r²SCAN+rVV10 at one k-point, without spin. A cell counts as relaxed if no force is over 0.15 eV/Å. A learned potential proposes how the ions follow a strain or a field, and directions in which it slides are pinned. That can leave one cell's modulus a fifth too high. The moduli are Voigt's averages, an upper bound. Neighbours are counted within 0.4 Å of the sum of their covalent radii but not across four-membered rings, and their means are over the atoms other than hydrogen. The mean bond length averages each kind of bond's median, and leaves out bonds to hydrogen. The formation energy is from the elements' crystals and molecules, whose runs had their own cutoff and k-meshes, with no correction. The electrons' responses are plain r²SCAN's. The spectrum is of independent electrons on a finer mesh, with the empty bands raised by HSE06's shift. The index is at 633 nm, from ε∞ in a finite field, with that spectrum's dispersion. A defect's absorption can pull a cell's index below √ε∞.", "check_against_measurements": {"summary": "Against measurements on deposited films, at their measured densities, this method's mean error, and its root-mean-square error in a change, were: Young's modulus 15% high and 31% (9 cases, and 4 with no value); index 31% high and 76% (10 cases, and 7 with no value); dielectric constant κ 4% low and 23% (13 cases, and 1 with no value). Over amorphous materials of all sorts, they were 1% high and 2% for 50 bond lengths, and 1% high and 13% for 53 coordination numbers. The index did no better than predicting no change. No formation energy or thermal conductivity was compared.", "properties": {"Young's modulus": {"bar": "missed, with an error in a change of 31%, against a bar of 22% and 143% for predicting no change", "least_change_taken_as_resolved": "37%"}, "dielectric constant κ": {"bar": "missed, with an error in a change of 23%, against a bar of 15% and 40% for predicting no change", "least_change_taken_as_resolved": "27%"}, "mean bond length": {"bar": "missed, with an error in a change of 2.7% among films, against a bar of 2% and 22% for predicting no change", "least_change_taken_as_resolved": "4%"}, "mean coordination number": {"bar": "missed, with an error in a change of 13% (15% among films), against a bar of 10% and 69% for predicting no change", "least_change_taken_as_resolved": "17%"}}, "failed": {"refractive index": "an error in a change of 76%, against a bar of 3.5% and 18% for predicting no change"}}, "atoms_in_the_cell": {"B": 14, "C": 71, "H": 42}, "density_g_per_cm3": 2.242, "youngs_modulus_gpa": 267.177, "mean_coordination": 3.706, "mean_bond_length_angstrom": 1.53, "formation_energy_ev_per_atom": 0.256, "pressure_gpa": 12.092, "bulk_modulus_gpa": 185.988, "shear_modulus_gpa": 105.974, "hse06_gap_between_levels_at_gamma_ev": 0.638, "failures": ["It gave no response to a field. Its gap in r²SCAN is under 0.25 eV, which is too narrow for a finite field."], "structure_from_the_learned_potential": {"cubic_cell_side_angstrom": 9.186, "positions_angstrom": {"B": [[4.891, 7.075, 0.471], [3.454, 0.738, 2.725], [4.15, 1.22, 6.942], [2.76, 8.81, 8.12], [6.053, 8.479, 6.538], [1.238, 5.343, 8.062], [5.552, 8.651, 0.177], [0.128, 0.783, 1.644], [3.738, 4.88, 6.522], [3.058, 6.722, 3.301], [1.646, 5.208, 3.431], [7.19, 4.138, 2.777], [6.484, 3.216, 7.229], [2.347, 3.946, 6.097]], "C": [[7.527, 3.037, 3.756], [4.538, 0.071, 3.667], [7.086, 0.012, 0.034], [3.361, 0.688, 5.654], [8.973, 5.017, 8.31], [5.956, 0.776, 8.64], [3.916, 8.601, 4.941], [6.652, 6.563, 2.322], [2.441, 7.507, 2.083], [7.477, 7.986, 6.951], [8.873, 3.671, 8.151], [5.275, 4.469, 8.689], [7.355, 1.736, 3.423], [0.587, 7.772, 0.56], [2.055, 4.041, 8.492], [2.618, 0.556, 6.93], [7.783, 3.537, 5.138], [1.569, 2.495, 2.91], [7.96, 7.275, 4.748], [5.914, 4.816, 0.691], [1.3, 6.993, 1.547], [2.504, 0.18, 0.404], [6.478, 2.503, 1.176], [3.151, 8.73, 1.595], [2.958, 7.288, 7.791], [2.935, 3.592, 7.409], [7.944, 2.712, 7.472], [5.607, 0.653, 7.195], [8.725, 7.408, 8.966], [3.923, 2.572, 7.735], [4.074, 5.545, 3.12], [2.276, 3.722, 3.467], [2.012, 6.164, 4.675], [5.06, 7.771, 5.559], [2.132, 1.325, 3.572], [1.386, 7.516, 4.902], [7.897, 5.943, 4.315], [1.754, 6.492, 7.117], [5.614, 2.073, 0.102], [6.877, 1.414, 2.065], [3.794, 6.413, 8.703], [6.533, 7.868, 2.927], [6.439, 3.87, 5.809], [8.438, 7.494, 6.115], [3.523, 4.2, 2.643], [5.272, 3.303, 5.153], [2.321, 5.548, 6.02], [1.008, 0.016, 0.474], [0.535, 2.282, 2.07], [2.806, 1.706, 4.734], [5.912, 6.158, 1.163], [7.474, 0.628, 4.465], [7.745, 0.455, 1.295], [0.914, 5.656, 2.087], [5.289, 3.09, 8.242], [8.618, 1.1, 5.402], [0.788, 7.503, 6.325], [8.107, 6.072, 8.804], [8.549, 4.854, 5.079], [5.282, 8.457, 2.68], [4.61, 5.462, 7.799], [7.283, 5.599, 3.129], [6.576, 3.814, 1.464], [7.991, 8.472, 8.253], [8.53, 2.527, 6.012], [0.947, 3.012, 8.526], [2.796, 7.668, 4.507], [2.848, 3.187, 4.787], [7.388, 8.314, 4.007], [4.613, 8.332, 1.427], [4.088, 3.865, 5.341]], "H": [[2.567, 4.063, 0.261], [1.542, 0.421, 3.592], [4.305, 3.444, 2.7], [3.929, 1.646, 2.098], [0.315, 4.594, 4.599], [9.027, 5.613, 2.238], [0.844, 2.566, 0.328], [0.292, 0.088, 2.631], [0.335, 1.086, 4.812], [3.159, 5.832, 0.174], [4.647, 6.905, 6.064], [1.083, 4.88, 1.345], [0.644, 0.464, 8.75], [5.547, 7.262, 4.739], [8.018, 1.784, 8.03], [4.687, 1.917, 0.686], [3.515, 2.161, 8.661], [8.702, 0.055, 7.946], [2.688, 1.249, 0.457], [5.906, 0.903, 2.205], [8.772, 0.427, 6.22], [5.428, 6.073, 7.392], [5.458, 7.756, 8.5], [0.394, 2.844, 6.045], [1.119, 2.174, 7.872], [6.565, 0.749, 5.07], [0.678, 7.823, 4.139], [7.159, 6.161, 8.289], [1.977, 1.41, 7.031], [3.257, 4.285, 1.598], [6.2, 1.432, 6.652], [7.797, 8.716, 1.86], [5.391, 2.458, 4.501], [0.976, 8.458, 6.81], [3.593, 7.471, 6.942], [4.704, 5.409, 3.988], [8.794, 5.177, 6.086], [4.72, 5.83, 2.311], [9.162, 3.146, 1.734], [5.189, 0.813, 4.106], [6.307, 4.955, 5.874], [7.888, 5.714, 0.612]]}}, "structure_relaxed_by_dft": {"cubic_cell_side_angstrom": 9.186, "positions_angstrom": {"B": [[4.87, 7.089, 0.445], [3.484, 0.761, 2.729], [4.224, 1.305, 6.846], [2.688, 8.798, 8.146], [6.055, 8.476, 6.509], [1.206, 5.341, 8.1], [5.598, 8.638, 0.22], [0.147, 0.834, 1.607], [3.723, 4.864, 6.536], [3.057, 6.766, 3.248], [1.682, 5.232, 3.411], [7.212, 4.122, 2.763], [6.49, 3.209, 7.233], [2.254, 3.957, 6.083]], "C": [[7.546, 3.029, 3.759], [4.535, 0.067, 3.682], [7.063, 9.182, 0.032], [3.328, 0.644, 5.667], [8.954, 5.013, 8.367], [5.89, 0.748, 8.628], [3.92, 8.568, 4.944], [6.641, 6.547, 2.361], [2.431, 7.533, 2.055], [7.461, 7.978, 6.936], [8.869, 3.665, 8.165], [5.216, 4.464, 8.709], [7.363, 1.729, 3.42], [0.589, 7.774, 0.517], [2.045, 4.055, 8.494], [2.592, 0.542, 6.912], [7.803, 3.524, 5.139], [1.58, 2.52, 2.901], [7.969, 7.257, 4.74], [5.863, 4.806, 0.718], [1.312, 7.006, 1.511], [2.522, 0.215, 0.407], [6.463, 2.491, 1.173], [3.141, 8.781, 1.617], [2.884, 7.286, 7.804], [2.9, 3.602, 7.384], [7.94, 2.695, 7.485], [5.637, 0.677, 7.149], [8.705, 7.412, 8.954], [3.888, 2.57, 7.705], [4.066, 5.574, 3.149], [2.288, 3.747, 3.471], [2.029, 6.187, 4.692], [5.053, 7.746, 5.573], [2.138, 1.348, 3.581], [1.361, 7.532, 4.888], [7.919, 5.929, 4.316], [1.711, 6.472, 7.122], [5.572, 2.06, 0.11], [6.9, 1.422, 2.058], [3.745, 6.427, 8.721], [6.552, 7.862, 2.92], [6.459, 3.858, 5.82], [8.432, 7.486, 6.109], [3.544, 4.212, 2.666], [5.28, 3.264, 5.174], [2.292, 5.537, 6.012], [1.032, 0.006, 0.397], [0.561, 2.324, 2.04], [2.796, 1.723, 4.74], [5.837, 6.129, 1.206], [7.487, 0.619, 4.457], [7.776, 0.473, 1.269], [0.949, 5.659, 2.072], [5.271, 3.091, 8.252], [8.639, 1.09, 5.389], [0.773, 7.508, 6.32], [8.066, 6.074, 8.829], [8.582, 4.837, 5.079], [5.288, 8.467, 2.653], [4.566, 5.45, 7.814], [7.306, 5.584, 3.127], [6.572, 3.8, 1.465], [7.972, 8.474, 8.239], [8.537, 2.504, 6.02], [0.952, 3.004, 8.509], [2.784, 7.654, 4.496], [2.846, 3.194, 4.81], [7.405, 8.302, 3.996], [4.591, 8.337, 1.441], [4.103, 3.852, 5.37]], "H": [[2.579, 4.077, 0.257], [1.598, 0.408, 3.549], [4.34, 3.476, 2.776], [3.975, 1.697, 2.163], [0.349, 4.578, 4.592], [9.064, 5.588, 2.261], [0.847, 2.488, 0.272], [0.357, 0.108, 2.574], [0.347, 1.093, 4.777], [3.121, 5.844, 0.202], [4.646, 6.91, 6.134], [1.105, 4.877, 1.326], [0.655, 0.484, 8.687], [5.541, 7.201, 4.773], [8.01, 1.772, 8.062], [4.644, 1.931, 0.696], [3.479, 2.16, 8.63], [8.67, 0.064, 7.912], [2.692, 1.292, 0.436], [5.941, 0.9, 2.211], [8.821, 0.4, 6.192], [5.419, 6.04, 7.429], [5.498, 7.657, 8.585], [0.402, 2.827, 6.067], [1.145, 2.214, 7.8], [6.582, 0.742, 5.063], [0.665, 7.827, 4.107], [7.117, 6.164, 8.306], [1.889, 1.357, 6.988], [3.305, 4.275, 1.608], [6.333, 1.396, 6.66], [7.811, 8.723, 1.839], [5.39, 2.435, 4.492], [0.936, 8.46, 6.832], [3.536, 7.501, 6.966], [4.671, 5.442, 4.044], [8.831, 5.159, 6.085], [4.739, 5.862, 2.347], [0.031, 3.201, 1.68], [5.206, 0.784, 4.138], [6.31, 4.946, 5.862], [7.872, 5.736, 0.658]]}}, "run_times": ["melt and quenches on learned NEPs in LAMMPS, and an anneal on PET-MAD-S 1.6, 6 runs (127 to 128 atoms): 8,748 to 10,839 s each on 4 vCPUs (AMD EPYC).", "r²SCAN+rVV10 relaxation in VASP, 6 runs (127 to 128 atoms): 325 to 955 s each on 16 vCPUs (AMD EPYC, Intel Xeon).", "r²SCAN response to a field in VASP, 2 runs (127 to 128 atoms): 880 to 1,232 s each on 16 vCPUs (AMD EPYC).", "r²SCAN+rVV10 force constants in VASP, 2 runs (127 to 128 atoms): 627 to 876 s each on 16 vCPUs (AMD EPYC).", "r²SCAN+rVV10 elastic constants in VASP, 6 runs (127 to 128 atoms): 500 to 1,356 s each on 16 vCPUs (AMD EPYC, Intel Xeon).", "HSE06 levels in VASP, 4 runs (127 to 128 atoms): 65 to 90 s each on 16 vCPUs (AMD EPYC, Intel Xeon).", "r²SCAN optical spectrum in VASP, 4 runs (127 to 128 atoms): 205 to 312 s each on 16 vCPUs (AMD EPYC, Intel Xeon).", "r²SCAN response to a field in VASP, with no result, 2 runs: 51 to 56 s each on 16 vCPUs (AMD EPYC)."]}